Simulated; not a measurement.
{"formula": "CsYAuTe3", "space_group": "Cmcm", "property": "orbital make-up of the electronic states", "method": {"name": "r²SCAN+rVV10, with Löwdin's projections of the states", "program": "our DFT code", "known_error": "In our tests on 61 crystals, our DFT code and VASP agreed within 0.05 eV on a centre and 1 point on a share nine times in ten, but another choice of orbitals often changes a share by 10 to 60% of itself, and typically moves a centre by 0.1 eV, or by 0.3 for an early metal's d and 0.7 for a metal's p."}, "notes": ["Our DFT code projects the states on free atoms' orbitals, made orthogonal by Löwdin's method, and our own script averages over energy, so counts and shares are approximate.", "A shell's centre is the mean energy of the middle 80% of its filled states, over all its element's atoms, and its marks are the means around their 10% and 90% points. Its count includes its share of the bonds, so a formally empty shell has one too.", "Energies are from the Fermi level, and states are counted down to −12 eV, or −17 for Cs 5p, Y 4d, Te 5s and Te 5p. A shell may have gaps between its marks, so its centre is a mean and needn't be a level. Weight in a distant band can pull a mark far out, and the centre too.", "Densities of states are of both spins, and are converged to about 5%, except beside narrow peaks and in dips. Those at the Fermi level are averaged over about 0.1 eV, so beside a steep edge they take in its tail.", "The empty d shell of Cs isn't projected on, though those of Ca, Sr and Ba are. So the other atoms' figures take in part of that weight, and can read up to about a fifth higher than they would beside one of those three.", "The rest of the states lies in shells that aren't named, such as most elements' outer s, or in no orbital, as between the atoms. Most metals' empty p shells aren't projected on, so their neighbours' counts and shares take in part of that weight.", "The d shell of Y is wide enough to take in part of the neighbours' states, so its weight in the filled states and at the Fermi level can be too high.", "These states are calculated without spin–orbit coupling, which would split Au 5d, Cs 5p and Te 5p."], "values": {"filled_shells": {"Cs 5p": {"electrons_per_atom": 6.0, "centre_eV": -8.45, "lower_mark_eV": -8.7, "upper_mark_eV": -8.3}, "Y 4d": {"electrons_per_atom": 2.0, "centre_eV": null, "lower_mark_eV": null, "upper_mark_eV": -0.7}, "Au 5d": {"electrons_per_atom": 9.7, "centre_eV": -3.94, "lower_mark_eV": -4.6, "upper_mark_eV": -1.7}, "Te 5s": {"electrons_per_atom": 1.8, "centre_eV": -10.62, "lower_mark_eV": -11.3, "upper_mark_eV": -7.8}, "Te 5p": {"electrons_per_atom": 4.6, "centre_eV": -1.9, "lower_mark_eV": -4.4, "upper_mark_eV": -0.4}}, "states_at_the_fermi_level_per_eV_per_atom": 0.43, "mean_states_per_eV_per_atom_in_ranges_from_the_fermi_level": {"−1.5 to 0 eV": 0.92, "−0.3 to 0 eV": 0.79, "0 to 0.3 eV": 0.27, "0 to 1.5 eV": 0.11}, "shares_at_the_fermi_level_percent": {"Te 5p": 77, "Au 5d": 13, "Y 4d": 6, "the rest": 4}, "states_at_the_fermi_level_per_eV_per_atom_of_its_element": {"Y 4d": 0.14, "Au 5d": 0.34, "Te 5s": 0.004, "Te 5p": 0.67}}, "structure": {"cell": {"a": 4.218, "b": 17.435, "c": 11.331}, "sites": [["Cs", "4c", 0, 0.2488, 0.25], ["Y", "4a", 0, 0, 0], ["Au", "4c", 0, 0.536, 0.25], ["Te", "4c", 0, 0.9325, 0.25], ["Te", "8f", 0, 0.3761, 0.5496]], "relaxed_in": "r²SCAN+rVV10", "starting_structure": "a calculated one from the Open Quantum Materials Database"}, "ground_state": {"method": "r²SCAN+rVV10", "program": "our DFT code", "energy_above_hull_meV_per_atom": 50, "magnetic_order": "none"}, "notes_on_the_results": {"notes": ["Part of Y 4d lies far down, among the s bands, which pull its lower mark down to −8.8 eV, and can pull its centre too, which comes out at −2.45 eV, so neither is given as a value.", "Within 1.5 eV of the Fermi level the density of states, per eV and atom and averaged over about 0.1 eV, is highest (1.11) at −1.25 eV. It stays above half of that from −2.33 to −0.03 eV, which reaches beyond those 1.5 eV. Within 1.5 eV of the Fermi level it is lowest (0.000) at +1.45 eV."]}, "run_times": {"this_property": ["Our DFT code, r²SCAN+rVV10 single point with density of states (12 atoms, 324 k-points, 1,536-point k-mesh for the density of states): 2.4 min on 16 vCPUs (Intel Xeon)."]}}